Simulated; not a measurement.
{"formula": "GaAlN2", "space_group": "P-4m2", "property": "point defect", "of": {"defect": "N vacancy"}, "method": {"name": "r²SCAN supercell at one k-point, searched from several starting structures in PBEsol, corrected for its size, and set against HSE06's band edges", "program": "VASP 6.6.1, with our DFT code for the band edges and the permittivity, and pydefect 0.10.1 for the correction", "known_error": "Seven anion vacancies' levels were 0.6 eV from measured ones on average; formation energies were 0.5 eV off for Schottky and Frenkel pairs, nearly all in halides, and a like calculation of neutral oxygen vacancies was 0.8 eV off."}, "notes": ["Charges from +3 to −3 were calculated, in a supercell of 72 atoms whose images lie 9.9 Å apart. There, at one mean-value k-point, away from Γ, VASP relaxed 19 defect structures with PBEsol, and then, with r²SCAN, the best at each charge that the defect held. A relaxation stops, often at its first step in the second functional, once it is predicted to gain under 4 meV more in the first or 8 meV in the second, and that gain is counted. One that runs out of steps may have up to 50 meV left. The size correction (after Kumagai and Oba) uses a static permittivity of 8.8 to 8.9 by axis.", "The remaining notes are on the crystal's structure and ground state.", "The gap in r²SCAN is typically 20 to 30% too narrow, by our tests."], "caution": "Some of these results are doubtful; see the notes after them.", "values": {"host_band_gap_eV": 4.17, "stable_charges": [3, 2, 1, 0, -1], "transition_levels": [{"charges": "+3/+2", "above_valence_band_eV": 0.43, "below_conduction_band_eV": 3.74}, {"charges": "+2/+1", "above_valence_band_eV": 0.63, "below_conduction_band_eV": 3.54}, {"charges": "+1/0", "above_valence_band_eV": 3.5, "below_conduction_band_eV": 0.67}, {"charges": "0/-1", "above_valence_band_eV": 4.08, "below_conduction_band_eV": 0.08}], "formation_energy_with_fermi_level_at_valence_band_top_eV": {"+3": -0.72, "+2": -0.29, "+1": 0.34, "0": 3.84, "-1": 7.92, "-2": 12.49}, "formation_energy_with_fermi_level_in_mid_gap_eV": 2.43, "growth_for_these_energies": {"favours_the_defect": "most", "chemical_potentials_from_elements_at_0_K_eV": {"N": -1.31}, "in_equilibrium_with": ["the phases into which the crystal would decompose, in its place", "elemental Ga", "solid GaN from the Materials Project"]}, "opposite_growth": {"chemical_potentials_from_elements_at_0_K_eV": {"N": -1.03}, "in_equilibrium_with": ["the phases into which the crystal would decompose, in its place", "N₂ gas at 1000 K and 1 bar"], "adds_to_formation_energy_eV": 0.28}, "unpaired_electrons": {"+3": 0, "+2": 1, "+1": 0, "0": 1, "-1": 0}, "capture_of_a_carrier": {"charge_before": 0, "captures": "hole", "zero_phonon_line_eV": 3.49, "relaxation_energy_eV": 0.74, "mean_phonon_energy_meV": 58, "huang_rhys_factor": 12.9, "classical_barrier_to_nonradiative_capture_eV": 2.55, "emission_peak_if_radiative_eV": 2.75, "emission_width_at_300_K_eV": 0.54}}, "structure": {"cell": {"a": 3.139, "c": 4.423}, "sites": [["Ga", "1a", 0, 0, 0], ["Al", "1c", 0.5, 0.5, 0.5], ["N", "2g", 0, 0.5, 0.2609]], "relaxed_in": "r²SCAN", "starting_structure": "a calculated one from the Open Quantum Materials Database"}, "ground_state": {"method": "r²SCAN", "program": "our DFT code", "energy_above_hull_meV_per_atom": 16, "magnetic_order": "none"}, "notes_on_the_results": {"notes": ["Aligned by the mean electrostatic potential, HSE06's valence-band top lies 0.62 eV below r²SCAN's, and its conduction-band bottom 0.18 eV above r²SCAN's, whose gap is 3.37 eV with the supercell's settings. Unless it is said below, a deep level stays put while those edges move, so its depth changes by that edge's shift.", "At a charge of +3, its 2 nearest Al (at first 1.89 Å away) move about 0.45 Å outwards, and its 2 nearest Ga (at first 1.95 Å away) move about 0.4 Å outwards. At a charge of +2, with one unpaired electron and 48% of the atoms' spin on two Ga and four N, its 2 nearest Al (at first 1.89 Å away) move about 0.25 Å outwards, and its 2 nearest Ga (at first 1.95 Å away) move about 0.15 Å outwards. At a charge of +1, its 2 nearest Al (at first 1.89 Å away) move about 0.15 Å outwards, and its 2 nearest Ga (at first 1.95 Å away) move about 0.05 Å inwards. At a charge of 0, with one unpaired electron and 41% of the atoms' spin on two Ga, its 2 nearest Al (at first 1.89 Å away) move about 0.05 Å outwards, and its 2 nearest Ga (at first 1.95 Å away) move about 0.1 Å inwards. At a charge of −1, its 2 nearest Al (at first 1.89 Å away) move about 0.05 Å inwards, and its 2 nearest Ga (at first 1.95 Å away) move about 0.15 Å inwards.", "These energies put the crystal 16 meV per atom above its competing phases of other formulas, which is within the functional's error, so it is taken as level with them, which narrows the chemical potentials' range or fixes them.", "At a charge of 0 the defect can capture a hole from the valence-band top, which frees 3.49 eV. The atoms then move, by 2.2 amu^½ Å in mass-weighted distance, and give 0.74 eV to phonons, so the emission peaks at 2.75 eV. Of that relaxation, 0.20 eV is the correction for the cell's size, mostly for the ions' polarisation beyond it. The motion and its forces are only those within the cell. By the forces that set off that motion, the phonons' mean energy is 58 meV, and so the Huang–Rhys factor is 13. That makes the band 0.49 eV wide at half its height in the cold, and 0.54 eV at 300 K. The two states' parabolas cross 2.5 eV up, which is the classical barrier to capture without light. Any error in HSE06's gap passes into these energies. Stiff modes rule the phonons' mean energy, so the Huang–Rhys factor is a lower bound. In our tests in GaN, this method's emission peaks were 0.15 to 0.9 eV too low.", "With the Fermi level at the valence-band top, the formation energy is 17.74 eV at a charge of −3. By these runs that charge is never stable, and in a larger cell the defect may not keep it.", "N₂ is taken as no richer than at 1000 K and 1 bar, and all else is at 0 K. With the Fermi level less than 0.24 eV above the valence-band top its energy is below zero, so it would form until it had pushed the Fermi level back.", "At a charge of −2, where it isn't stable, the last carriers may be the band's own, which only so small a cell holds near the defect. The size correction reaches 1.8 eV, so the energy at a charge of +3 is less sure. The level (+3/+2) lies inside r²SCAN's own valence band, and would leave the gap if it moved with that edge to HSE06's. The level (0/−1) lies inside r²SCAN's own conduction band, and would leave the gap if it moved with that edge to HSE06's. The level (0/−1) lies so near the conduction-band bottom that the charge −1 may not be stable. The charge +2 is stable by only 0.10 eV, which is within this method's error, so it may not be stable at all. HSE06 often makes so wide a gap too narrow, by a few tenths of an eV or, in the widest, by over 2 eV, so levels may lie further from one edge or both than is given, and one just inside the true gap may be missed. The edges' error also passes into the formation energies of charged states, and of those with a shallow or localised carrier.", "The remaining notes are on the crystal's structure and ground state.", "Another structure of this formula, one from the Materials Project in space group P3m1, lies 8 meV per atom below the crystal."]}, "run_times": {"this_property": ["Our DFT code, r²SCAN single point (4 atoms, 192 k-points): 4 s on 4 vCPUs (Intel Xeon).", "Our DFT code, HSE06 single point with band energies (4 atoms, 108 k-points, bands at 1 k-point): 6 s on 16 vCPUs (Intel Xeon).", "Our DFT code, r²SCAN single point with band energies (4 atoms, 567 k-points, bands at 4 k-points): 5 s on 4 vCPUs (Intel Xeon).", "Our DFT code, r²SCAN DFPT Γ-point phonons, permittivity and Born charges with their ground state (4 atoms, 192 k-points, further k-points of its own for the field's response): 11 s on 4 vCPUs (AMD EPYC).", "pydefect, finite-size charge corrections, 24 runs: 2 s each on 4 vCPUs (AMD EPYC), summing to 48 s.", "Its runs, timed or not, include those on the perfect crystal, and any on an element, but not those behind its hull of competing phases."]}}